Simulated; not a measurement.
{"formula": "BiSc(BO3)2", "space_group": "R-3", "property": "Seebeck coefficient against doping and temperature", "of": {"carriers": "holes"}, "method": {"name": "Boltzmann equation at a constant relaxation time, on r²SCAN's bands with spin–orbit coupling", "program": "The DFT code and BoltzTraP2 26.3.1", "known_error": "In our only tests with gaps over 1 eV in r²SCAN, on three oxides and TiCoSb, whose gaps reach 2.2 eV, it fell short of all 14 measured coefficients, typically by a third."}, "notes": ["BoltzTraP2 interpolated the bands from 339 k-points that symmetry leaves distinct, and misses further points near the edges by about 1 meV.", "Each mass is that of one parabolic band with as many holes and the same conductivity or Seebeck coefficient.", "The values without an axis are for grains of all orientations side by side.", "While one sign of carrier conducts, the coefficient depends on how the relaxation time changes with energy, and not on its length. The second set of values has scattering in proportion to the density of states, which in doped crystals missed measurements by more, nearly always falling short, and sometimes had the wrong sign.", "Doping only moves the Fermi level in the static crystal's bands, which is crude at 10²¹ per cm³. Phonon drag and polarons are left out, and whether the crystal can be so doped or so heated isn't calculated.", "The remaining notes are on the crystal's structure and ground state.", "With spin–orbit coupling a gap in r²SCAN is usually too narrow, so it needn't be nearer the real one than the gap without."], "caution": "Some of these results are doubtful; see the notes after them.", "structure": {"cell": {"a": 4.949, "c": 16.133}, "sites": [["Bi", "3a", 0, 0, 0], ["Sc", "3b", 0, 0, 0.5], ["B", "6c", 0, 0, 0.2438], ["O", "18f", 0.0341, 0.2937, 0.2448]], "relaxed_in": "r²SCAN", "starting_structure": "a calculated one, made by putting other elements into a structure from the Materials Project or the Crystallography Open Database and relaxing it with the learned potential PET-OMat"}, "values": {"net_doping_per_cm3": [1e+18, 1e+19, 1e+20, 1e+21], "seebeck_coefficient_microvolt_per_K": {"300 K": [733, 534, 338, 150], "600 K": [801, 603, 404, 208], "900 K": [831, 632, 434, 235]}, "seebeck_coefficient_with_scattering_by_density_of_states_microvolt_per_K": {"300 K": [682, 484, 290, 120], "600 K": [780, 581, 384, 196], "900 K": [832, 633, 436, 243]}, "seebeck_coefficient_by_axis_microvolt_per_K": {"a": {"300 K": [733, 535, 338, 151], "600 K": [802, 604, 405, 209], "900 K": [831, 632, 434, 235]}, "c": {"300 K": [731, 533, 336, 147], "600 K": [798, 599, 401, 205], "900 K": [830, 631, 433, 235]}}, "conductivity_over_relaxation_time_1e18_per_ohm_m_s": {"300 K": [0.013, 0.13, 1.3, 12], "600 K": [0.011, 0.11, 1.1, 10], "900 K": [0.0094, 0.094, 0.94, 9.0]}, "conductivity_over_relaxation_time_by_axis_1e18_per_ohm_m_s": {"a": {"300 K": [0.016, 0.16, 1.6, 15], "600 K": [0.013, 0.13, 1.3, 12], "900 K": [0.011, 0.11, 1.1, 11]}, "c": {"300 K": [0.0083, 0.083, 0.82, 7.5], "600 K": [0.0066, 0.066, 0.65, 6.2], "900 K": [0.0056, 0.056, 0.56, 5.3]}}, "fermi_level_below_the_valence_band_top_eV": {"300 K": [-0.16, -0.1, -0.04, 0.04], "600 K": [-0.37, -0.25, -0.13, 0.0], "900 K": [-0.6, -0.42, -0.24, -0.05]}, "conductivity_mass_in_electron_masses": {"300 K": [2.1, 2.1, 2.1, 2.3], "600 K": [2.6, 2.6, 2.6, 2.7], "900 K": [3.0, 3.0, 3.0, 3.1]}, "seebeck_mass_in_electron_masses": {"300 K": [6.4, 6.4, 6.4, 6.1], "600 K": [5.4, 5.4, 5.4, 5.2], "900 K": [4.5, 4.5, 4.5, 4.3]}, "highest_power_factor_over_relaxation_time_1e10_W_per_m_K2_s": {"300 K": 28, "600 K": 45, "900 K": 50}, "doping_at_that_power_factor_per_cm3": {"300 K": 8e+20, "600 K": 1e+21, "900 K": 1e+21}, "seebeck_coefficient_at_that_power_factor_microvolt_per_K": {"300 K": 165, "600 K": 208, "900 K": 235}, "gap_of_these_bands_eV": 3.4}, "ground_state": {"method": "r²SCAN", "program": "dft", "energy_above_hull_meV_per_atom": 0, "magnetic_order": "none"}, "notes_on_the_results": {"notes": ["The bands have a gap of 3.40 eV, against a gap of 4.19 eV without spin–orbit coupling.", "Within 0.3 eV of their top, the valence bands have maxima at a point near k = (0.18, 0.14, 0.57) (6 valleys). Here k is in the reciprocal axes of the conventional cell. Valleys with a barrier of under 15 meV between them count as one.", "The highest power factor is sought among the dopings of 10¹⁷ to 10²¹ per cm³ that give the coefficient the carriers' own sign, and leave the Fermi level within 0.5 eV of the gap. At 600 and 900 K it is still rising at one of those limits.", "The remaining notes are on the crystal's structure and ground state.", "Without spin–orbit coupling, a wide gap in r²SCAN of an oxide of Bi is typically within about 10% of the measured edge of absorption."]}, "run_times": {"this_property": ["r²SCAN+SOC single point with band energies, 2 runs (10 atoms, 98 k-points): 7 s (bands at 74 k-points) and 24 s (bands at 305 k-points) on 16 vCPUs (AMD EPYC).", "BoltzTraP2, band interpolation and Boltzmann transport (10 atoms, 4 bands, 339 irreducible k-points): 6 s on 4 vCPUs (Intel Xeon).", "BoltzTraP2, band interpolation and search for valleys (10 atoms, 4 bands, 339 irreducible k-points): 3 s on 4 vCPUs (Intel Xeon).", "Together these used 8.9 vCPU-minutes."]}}